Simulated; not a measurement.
{"formula": "RbBa2Bi3O9", "space_group": "P-3m1", "property": "relaxed structure and formation energy", "method": {"name": "r²SCAN", "program": "dft", "known_error": "On oxides and halides in our tests, it missed measured formation enthalpies by 0.07 eV per atom and volumes by 1% on average. Its competing phases and elements may have used any of our builds. Put on one zero, their energies agreed within 0.13 meV per atom in nine of ten, but about one magnetic run in fifty ended in another state."}, "notes": ["A learned potential took the relaxation's first steps, and DFT finished it. No distortion of lower symmetry was looked for, except any that an order of spins or orbitals brings, so the crystal may be unstable against one.", "The values with spin–orbit coupling rest on a further run, with no atom moved. All the others leave it out. In our tests on four compounds of Pb, formation energies lay 0.12 eV per atom below measured enthalpies on average without the coupling, and 0.03 below with it.", "The hull is built from a list of measured and predicted phases of these elements, in the same method. Most of those were relaxed by a learned potential and then loosely by DFT, which in a few left the potential's cell as it was.", "Without spin–orbit coupling, which lowers free atoms of Tl, Pb, Bi and Po, the cohesive energy is too high.", "The states at the Fermi level are averaged over about 0.1 eV.", "A label such as Bi1 counts that element's sites, in the structure's order.", "The formation energy is relative to bcc Rb, bcc Ba, rhombohedral Bi and O₂ molecules.", "Our list of phases has no other structure of this formula, so none was compared."], "caution": "Some of these results are doubtful; see the notes after them.", "structure": {"cell": {"a": 6.109, "c": 7.474}, "sites": [["Rb", "1a", 0, 0, 0], ["Ba", "2d", "1/3", "2/3", 0.3337], ["Bi", "1b", 0, 0, 0.5], ["Bi", "2d", "1/3", "2/3", 0.8361], ["O", "3e", 0.5, 0, 0], ["O", "6i", 0.1711, 0.8289, 0.6556]], "relaxed_in": "r²SCAN", "before_relaxation": {"source": "a calculated one, made by putting other elements into a structure from the Materials Project or the Crystallography Open Database and relaxing it with the learned potential PET-OMat", "space_group": "P-3m1", "cell": {"a": 6.199, "c": 7.59}, "sites": [["Rb", "1a", 0, 0, 0], ["Ba", "2d", "1/3", "2/3", 0.3357], ["Bi", "1b", 0, 0, 0.5], ["Bi", "2d", "1/3", "2/3", 0.8366], ["O", "3e", 0.5, 0, 0], ["O", "6i", 0.1719, 0.8281, 0.6547]]}}, "values": {"formation_energy_eV_per_atom": -1.77, "energy_above_hull_meV_per_atom": 0, "cohesive_energy_eV_per_atom": 4.25, "band_gap_eV": 0.0, "states_at_fermi_level_per_eV_per_atom": 0.09, "unenhanced_sommerfeld_coefficient_mJ_per_K2_per_mol_of_atoms": 0.21, "density_g_per_cm3": 7.78, "volume_Å3_per_atom": 16.1, "magnetic_order": "none", "formation_energy_with_spin_orbit_eV_per_atom": -1.672, "band_gap_with_spin_orbit_eV": 0.0, "states_at_fermi_level_with_spin_orbit_per_eV_per_atom": 0.09, "dimensions_of_bonding": 3, "is_polar": false, "nearest_neighbours_Å": {"Bi–O": 2.15, "Ba–O": 2.96, "Rb–O": 3.05}, "neighbours": {"Rb": "12 O (6 at 3.05 and 6 at 3.15 Å) [RbO₁₂ cuboctahedron]", "Ba": "12 O (3 at 2.96, 3 at 3.05 and 6 at 3.06 Å) [BaO₁₂ cuboctahedron]", "Bi1": "6 O at 2.15 Å [BiO₆ octahedron, angles 86 to 94°]", "Bi2": "6 O (3 at 2.15 and 3 at 2.18 Å) [BiO₆ octahedron]", "O1": "2 Bi at 2.15 Å (180° apart), 2 Rb at 3.05 Å and 2 Ba at 3.05 Å", "O2": "2 Bi at 2.15 and 2.18 Å (175° apart), 3 Ba (1 at 2.96 and 2 at 3.06 Å) and 1 Rb at 3.15 Å"}, "shortest_distances_of_other_pairs_Å": {"Ba–Bi": 3.72, "Rb–Bi": 3.73}, "lowest_mixture_of_other_formulas": [{"formula": "RbBa3Bi4O12", "space_group": "Pmm2", "share_of_atoms": 0.667, "formation_energy_eV_per_atom": -1.826, "structure_is_by_analogy": true}, {"formula": "RbBaBi2O6", "space_group": "Fm-3m", "share_of_atoms": 0.333, "formation_energy_eV_per_atom": -1.642, "structure_is_from": "our own calculations"}], "energy_above_that_mixture_meV_per_atom": -5}, "notes_on_the_results": {"notes": ["Through its 12 O, Ba shares faces with 3 Ba and 8 Bi, and corners with 9 Ba. Through its 6 O, Bi1 shares faces with 6 Ba, and corners with 6 Bi (Bi–O–Bi 175°). Through its 6 O, Bi2 shares faces with 5 Ba, and corners with 6 Bi (Bi–O–Bi 175 to 180°). That count leaves out Rb.", "The relaxed crystal is itself among the listed phases, one built by analogy with a form of KBa₂Bi₃O₉.", "No moments survive from a start with parallel spins.", "By the formula's charges, its Bi has a partly filled s shell, so in the real crystal those ions may split into two valences and open a gap. In our tests BaBiO₃, SrBiO₃ and BiO₂ were metals with one Bi site, but had gaps in lower forms with two."]}, "run_times": {"relaxation_and_ground_state": ["The learned potential PET-MAD, first guess at the structure, which DFT may not use (15 atoms): 12 s on 4 vCPUs (AMD EPYC).", "r²SCAN single point, 3 runs (15 atoms): from 11 s (36 k-points, spin-polarised) to 26 s (100 k-points, spin-polarised, light settings) on 4 vCPUs, summing to 53 s.", "r²SCAN single point (15 atoms, 448 k-points): 8 s on 16 vCPUs (AMD EPYC).", "r²SCAN relaxation (15 atoms, 144 k-points, 4 steps): 6 s on 16 vCPUs (AMD EPYC).", "r²SCAN single point with band energies (15 atoms, 243 k-points, bands at 117 k-points): 9 s on 16 vCPUs (AMD EPYC).", "r²SCAN single point with density of states (15 atoms, 100 k-points, 800-point k-mesh for the density of states): 18 s on 16 vCPUs (AMD EPYC).", "r²SCAN+SOC single point with density of states (15 atoms, 100 k-points, 800-point k-mesh for the density of states): 25 s on 16 vCPUs (AMD EPYC).", "Together these used 22 vCPU-minutes."]}}